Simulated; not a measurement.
{"formula": "Y4BiTe3", "space_group": "I4/mmm", "property": "relaxed structure and formation energy", "method": {"name": "r²SCAN+rVV10", "program": "our DFT code"}, "notes": ["A learned potential took the relaxation's first steps, and DFT finished it. No distortion of lower symmetry was looked for, except any that an order of spins or orbitals brings, so the crystal may be unstable against one.", "The values with spin–orbit coupling rest on a further run, with no atom moved. All the others leave it out. In our tests on six compounds, our DFT code and VASP differed by 0.01 eV per atom on average in the coupling's effect on the formation energy.", "The hull is built from a list of measured and predicted phases of these elements, in the same method. Most of those were relaxed by a learned potential and then loosely by DFT, which in a few left the potential's cell as it was.", "In our tests the cohesive energies of 22 transition metals missed by 0.4 eV per atom on average, and a compound carries its elements' errors in proportion.", "Without spin–orbit coupling, which lowers free atoms of Tl, Pb, Bi and Po, the cohesive energy is too high.", "The states at the Fermi level are averaged over about 0.1 eV.", "A label such as Y1 counts that element's sites, in the structure's order.", "The formation energy is relative to hcp Y (ferromagnetic in r²SCAN+rVV10, unlike the real metal; the moments lower that metal by about 40 meV per Y atom), rhombohedral Bi and trigonal Te.", "Our list of phases has no other structure of this formula, so none was compared."], "values": {"formation_energy_eV_per_atom": -1.458, "energy_above_hull_meV_per_atom": 18, "cohesive_energy_eV_per_atom": 4.89, "band_gap_eV": 0.0, "states_at_fermi_level_per_eV_per_atom": 0.51, "unenhanced_sommerfeld_coefficient_mJ_per_K2_per_mol_of_atoms": 1.21, "density_g_per_cm3": 6.68, "volume_Å3_per_atom": 29.46, "magnetic_order": "none", "formation_energy_with_spin_orbit_eV_per_atom": -1.444, "band_gap_with_spin_orbit_eV": 0.0, "states_at_fermi_level_with_spin_orbit_per_eV_per_atom": 0.51, "dimensions_of_bonding": 3, "is_polar": false, "nearest_neighbours_Å": {"Y–Te": 3.08, "Y–Bi": 3.09}, "neighbours": {"Y1": "2 Bi at 3.09 Å and 4 Te at 3.09 Å", "Y2": "5 Te (1 at 3.08 and 4 at 3.09 Å) and 1 Bi at 3.09 Å", "Bi": "6 Y at 3.09 Å [octahedron]", "Te1": "6 Y (2 at 3.08 and 4 at 3.09 Å)", "Te2": "6 Y at 3.09 Å"}, "lowest_mixture_of_other_formulas": [{"formula": "YTe", "space_group": "P6_3/mmc", "share_of_atoms": 0.667, "formation_energy_eV_per_atom": -1.578, "structure_is_by_analogy": true}, {"formula": "Y4Bi3Te", "space_group": "I4/mmm", "share_of_atoms": 0.333, "formation_energy_eV_per_atom": -1.272, "structure_is_from": "Alexandria"}], "energy_above_that_mixture_meV_per_atom": 18}, "structure": {"cell": {"a": 6.176, "c": 12.356}, "sites": [["Y", "4c", 0, 0.5, 0], ["Y", "4e", 0, 0, 0.2504], ["Bi", "2a", 0, 0, 0], ["Te", "2b", 0, 0, 0.5], ["Te", "4d", 0, 0.5, 0.25]], "relaxed_in": "r²SCAN+rVV10", "before_relaxation": {"source": "a calculated one from the Alexandria database", "space_group": "I4/mmm", "cell": {"a": 6.208, "c": 12.446}, "sites": [["Y", "4c", 0, 0.5, 0], ["Y", "4e", 0, 0, 0.2514], ["Bi", "2a", 0, 0, 0], ["Te", "2b", 0, 0, 0.5], ["Te", "4d", 0, 0.5, 0.25]]}}, "notes_on_the_results": {"notes": ["Through its 4 Te, Y1 shares edges with 4 Y, and corners with 12 Y (Y–Te–Y 90 to 180°). Through its 5 Te, Y2 shares edges with 8 Y, and corners with 9 Y (Y–Te–Y 90 to 180°). That count leaves out Bi.", "The YTe in the mixture lies 35 meV per atom below a measured form, which is in space group Fm-3m (COD 9008769).", "The relaxed crystal is itself among the listed phases, one from Alexandria.", "No lower state came from starting with parallel or opposed spins."], "on_the_method": {"known_error": "On compounds with a large volume per atom in our tests, it missed measured formation enthalpies by 0.06 eV per atom and volumes by 1.7% on average. Its competing phases and elements may have used any of our builds. Put on one zero, their energies agreed within 0.13 meV per atom in nine of ten, but about one magnetic run in fifty ended in another state."}}, "run_times": {"relaxation_and_ground_state": ["The learned potential PET-MAD, first guess at the structure, which DFT may not use (8 atoms): 14 s on 4 vCPUs (AMD EPYC).", "Our DFT code, r²SCAN+rVV10 single point, 12 runs: from 3 s (8 atoms, 128 k-points, light settings) to 44 s (8 atoms, 147 k-points, spin-polarised, light settings) on 4 vCPUs, summing to 3.2 min.", "Our DFT code, r²SCAN+rVV10 relaxation, 2 runs (8 atoms): 10 s (144 k-points, 5 steps) and 69 s (392 k-points, 4 steps) on 4 vCPUs (AMD EPYC).", "Our DFT code, r²SCAN+rVV10 single point with band energies (8 atoms, 200 k-points, bands at 102 k-points): 17 s on 4 vCPUs (AMD EPYC 9R45).", "Our DFT code, r²SCAN+rVV10 single point with density of states (8 atoms, 75 k-points, 600-point k-mesh for the density of states): 9 s on 4 vCPUs (Intel Xeon 6975P-C).", "Our DFT code, r²SCAN+rVV10+SOC single point with density of states (8 atoms, 75 k-points, 600-point k-mesh for the density of states): 4 s on one H100 GPU.", "Together these used 21 vCPU-minutes and 4 s of an H100."]}}